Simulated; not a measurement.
{"formula": "VRh3Ga2", "space_group": "P4/mmm", "property": "Bader charges", "method": {"name": "r²SCAN, with Bader's analysis of the density", "program": "our DFT code", "known_error": "In our tests on over 100 crystals, our DFT code's and VASP's mean charges of an element differed by 0.01 e in the median, and by about 0.3 e at most, in perchlorates, where our DFT code's match a calculation with all the electrons."}, "notes": ["Sites are numbered by element in the order of the structure's list, and are given only where an element's atoms differ by 0.05 e or more.", "A Bader charge is not an oxidation state: in a salt it's usually smaller, and in an alloy it also counts how the atoms share the space.", "Our own script averages the atoms' charges, and gives any maximum of the density on a bond between two like atoms of a non-metal or metalloid to those atoms.", "Electrons between the atoms, as in an electride, count as an atom's unless the density has a maximum there.", "The remaining notes are on the crystal's structure and ground state.", "A non-collinear magnetic order, of which none was calculated, may be lower.", "r²SCAN can give a metal moments that are too large, or that the real one lacks, and can choose the wrong order."], "caution": "The crystal's structure or ground state is in some doubt; see the notes after the results.", "values": {"mean_charges_e": {"V": 1.15, "Rh": -0.81, "Ga": 0.63}, "charges_of_unlike_sites_e": {"Rh1": -0.66, "Rh2": -0.88}, "mean_basin_volumes_Å3": {"V": 10.1, "Rh": 16.7, "Ga": 10.7}}, "structure": {"cell": {"a": 2.871, "c": 9.874}, "sites": [["V", "1a", 0, 0, 0], ["Rh", "1d", 0.5, 0.5, 0.5], ["Rh", "2h", 0.5, 0.5, 0.1756], ["Ga", "2g", 0, 0, 0.3368]], "relaxed_in": "r²SCAN", "starting_structure": "a calculated one from the Alexandria database"}, "ground_state": {"method": "r²SCAN", "program": "our DFT code", "energy_above_hull_meV_per_atom": 27, "magnetic_order": "antiferromagnetic"}, "notes_on_the_results": {"notes": ["The remaining notes are on the crystal's structure and ground state.", "In its magnetic order, a distortion shifts atoms by up to 0.05 Å, which is averaged out in the structure that is given."]}, "run_times": {"this_property": ["Our DFT code, r²SCAN single point with Bader charges (24 atoms, 288 k-points, spin-polarised): 78 s on 16 vCPUs (AMD EPYC)."]}}